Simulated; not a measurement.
{"material": "Pt₃Te₄ on Si(111)", "family": "metallic compounds on silicon and germanium", "design": {"semiconductor": "Si", "face": "(111)", "contact": "Pt3Te4"}, "name": "Pt₃Te₄ on Si(111)", "semiconductor": "Si", "semiconductor_face": "(111)", "contact": "Pt3Te4", "contact_structure": "relaxed from COD 8104024", "contact_space_group": "R-3m", "spin": "none, so any magnetic order is left out", "terminating_element": null, "segregated_element": null, "method": "Periodic cells of alternating semiconductor and contact, each with two interfaces and its own orientation of the contact, which takes the strain. The learned potential PET-MAD chose each cell's endings and arrangement. Our DFT code then relaxed all but the semiconductor's middle in r²SCAN (PAW, 480 eV). A barrier joins r²SCAN's Fermi level to the bulk's HSE06 band edges through the electrostatic potential in that middle, with spin–orbit coupling in the valence edge. It and the interface energy are means of the cell's two interfaces. The interface energy is against the bulk semiconductor and the strained contact, whose strain energy is the learned potential's, at the chemical potentials given, which are in the middle of any range that is left free, and against the pure element for any added atoms. That with no reservoir has each cell at the potentials that favour it least, of those that the two crystals allow. A relaxation has settled once its forces are under 0.12 eV/Å and the next step promises under 0.03 eV, or once they are under 0.35 eV/Å and two steps have gained under 0.03 eV.", "check_against_measurements": {"summary": "This method failed its comparison with measurements on such contacts. Against published barriers of 12 compound contacts on Si and Ge, half of them sputtered nitrides and most with one reading, it was 0.30 eV off (root mean square). The difference between two contacts was 0.36 eV off, which is worse than the 0.26 eV of predicting none, and had the right sign in only 7 of 18 pairs that differ by 0.2 eV or more. Three of the nitrides, including the worst miss, had an amorphous layer at the interface, which the calculation lacks, but it fails without them too. SiGe and interface energies are unchecked. So these values are this method's, and aren't known to be a real contact's.", "properties": {}}, "notes": ["every interface is clean and at 0 K; the search lets the outer 3 to 4 Å of each crystal mix, which for a reactive metal can take up most or all of the contact, as that may be only 11 Å thick", "the search is short and can miss the lowest arrangement, and the barriers have no image lowering or band bending", "the k-mesh is shifted to leave out the zone's centre, so states at a band's very edge aren't sampled; a negative barrier means that the Fermi level lies in the band, and its size is rough", "VASP supplied the band edges' small steps from the k-mesh to the true extrema, and the spin–orbit shift"], "caution": "Some of these results are doubtful; see the notes after them.", "electron_barrier_eV": 0.79, "hole_barrier_eV": 0.33, "hse06_band_gap_eV": 1.12, "interface_energy_J_per_m2": -0.8, "interface_energy_with_no_reservoir_J_per_m2": -0.1, "values_are": "means over the cells", "cells_without_a_result": 0, "barrier_standard_error_eV": 0.13, "barrier_standard_error_is": "from the difference between a cell's two interfaces", "chemical_potentials_against_the_elements_eV": {"Si": 0.0, "Pt": -0.49, "Te": -0.36}, "cells": [{"contact_face": "(0001)", "contact_strains_percent": [-4.0, -4.0], "area_angstrom2": 38.4, "formula": "Pt17Si48Te12", "electron_barrier_eV": 0.67, "hole_barrier_eV": 0.45, "interface_energy_J_per_m2": -0.99, "rough_electron_barriers_at_the_semiconductors_upper_and_lower_faces_from_the_field_in_its_middle_eV": [0.75, 0.58], "k_mesh": [6, 6, 1], "largest_force_eV_per_angstrom": 0.067, "relaxation_settled": true, "thickest_mixed_layer_angstrom": 2.3, "contact_atoms": 29, "contact_atoms_over_3.6_angstrom_from_the_semiconductors": 9, "structure_from_the_learned_potential": {"lattice_angstrom": [[0.0, 6.662, 0.0], [-5.77, -3.331, 0.0], [-0.333, 1.935, 41.665]], "species": ["Te", "Te", "Te", "Pt", "Pt", "Pt", "Si", "Si", "Si", "Pt", "Pt", "Pt", "Pt", "Si", "Si", "Si", "Si", "Si", "Si", "Si", "Si", "Si", "Si", "Si", "Si", "Si", "Si", "Si", "Si", "Si", "Si", "Si", "Si", "Si", "Si", "Si", "Si", "Si", "Si", "Si", "Si", "Si", "Si", "Si", "Si", "Si", "Si", "Si", "Si", "Si", "Si", "Si", "Si", "Si", "Si", "Pt", "Pt", "Pt", "Pt", "Si", "Si", "Si", "Pt", "Pt", "Pt", "Te", "Te", "Te", "Te", "Te", "Te", "Pt", "Pt", "Pt", "Te", "Te", "Te"], "cartesian_positions_angstrom": [[-4.962, 2.944, -16.641], [-2.97, -0.733, -15.742], [-0.601, 3.166, -15.633], [-2.878, 1.864, -15.299], [-4.783, -2.132, -14.39], [-0.725, 5.548, -14.309], [-1.302, 1.152, -13.73], [-4.173, 2.375, -13.432], [-1.925, -1.071, -12.234], [-0.147, 2.117, -11.782], [-2.69, 1.254, -11.756], [-3.616, 4.011, -11.69], [-5.49, 1.504, -11.544], [-4.015, -0.355, -10.67], [-1.618, 3.473, -10.618], [-0.07, 0.199, -10.517], [-3.845, -0.042, -8.308], [-1.886, 3.351, -8.267], [-0.019, 0.03, -8.187], [-1.954, 1.125, -7.469], [-5.741, 1.107, -7.465], [-3.823, 4.439, -7.456], [-1.923, 1.11, -5.104], [-3.846, -2.221, -5.104], [0.0, 4.442, -5.104], [0.0, 2.221, -4.318], [-1.923, -1.11, -4.318], [-3.846, 2.221, -4.318], [0.0, 2.221, -1.963], [-1.923, -1.11, -1.963], [-3.846, 2.221, -1.963], [-3.846, 0.0, -1.178], [0.0, 6.662, -1.178], [-1.923, 3.331, -1.178], [-3.846, 0.0, 1.178], [0.0, 6.662, 1.178], [-1.923, 3.331, 1.178], [-1.923, 1.11, 1.963], [-3.846, -2.221, 1.963], [0.0, 4.442, 1.963], [-1.923, 1.11, 4.318], [-3.846, -2.221, 4.318], [0.0, 4.442, 4.318], [0.0, 2.221, 5.104], [-1.923, -1.11, 5.104], [-3.846, 2.221, 5.104], [-1.938, -1.09, 7.456], [-3.882, 2.229, 7.457], [-5.751, -1.131, 7.482], [-1.927, 3.323, 8.159], [-3.848, 0.032, 8.285], [-0.028, 6.637, 8.323], [-1.868, 3.222, 10.468], [-3.815, 0.21, 10.657], [-0.222, 6.465, 10.705], [-2.232, 5.336, 11.37], [-1.839, 1.342, 11.768], [-5.74, 0.533, 11.879], [-4.015, 3.276, 11.902], [-5.432, -1.681, 13.119], [-3.552, 1.692, 13.64], [-1.556, 4.965, 13.659], [-1.552, 0.571, 14.49], [-3.564, 3.992, 14.573], [-5.348, 0.462, 14.611], [-5.476, 2.765, 16.086], [-1.637, 2.79, 16.085], [-3.442, -0.528, 16.221], [-3.545, 1.65, 19.293], [-1.603, 4.987, 19.294], [-5.459, -1.672, 19.23], [-5.462, 0.526, 20.778], [-3.547, 3.884, 20.758], [-1.605, 0.555, 20.766], [-1.64, 2.777, 22.27], [-5.46, 2.761, 22.261], [-3.526, -0.566, 22.271]]}, "structure_relaxed_in_r2scan": {"lattice_angstrom": [[0.0, 6.662, 0.0], [-5.77, -3.331, 0.0], [-0.098, 1.813, 41.606]], "species": ["Te", "Te", "Te", "Pt", "Pt", "Pt", "Si", "Si", "Si", "Pt", "Pt", "Pt", "Pt", "Si", "Si", "Si", "Si", "Si", "Si", "Si", "Si", "Si", "Si", "Si", "Si", "Si", "Si", "Si", "Si", "Si", "Si", "Si", "Si", "Si", "Si", "Si", "Si", "Si", "Si", "Si", "Si", "Si", "Si", "Si", "Si", "Si", "Si", "Si", "Si", "Si", "Si", "Si", "Si", "Si", "Si", "Pt", "Pt", "Pt", "Pt", "Si", "Si", "Si", "Pt", "Pt", "Pt", "Te", "Te", "Te", "Te", "Te", "Te", "Pt", "Pt", "Pt", "Te", "Te", "Te"], "cartesian_positions_angstrom": [[-5.01, 3.004, -16.623], [-3.062, -0.718, -15.722], [-0.711, 3.238, -15.631], [-2.954, 1.872, -15.349], [-4.856, -2.118, -14.383], [-0.75, 5.584, -14.332], [-1.375, 1.19, -13.777], [-4.229, 2.416, -13.458], [-1.912, -1.02, -12.206], [-0.185, 2.074, -11.757], [-2.775, 1.269, -11.836], [-3.592, 4.029, -11.684], [-5.513, 1.498, -11.506], [-4.034, -0.353, -10.675], [-1.639, 3.44, -10.592], [0.02, 0.178, -10.475], [-3.834, -0.048, -8.313], [-1.878, 3.337, -8.251], [0.002, 0.019, -8.158], [-1.938, 1.11, -7.471], [-5.727, 1.092, -7.466], [-3.804, 4.437, -7.449], [-1.923, 1.11, -5.104], [-3.846, -2.221, -5.104], [0.0, 4.442, -5.104], [0.0, 2.221, -4.318], [-1.923, -1.11, -4.318], [-3.846, 2.221, -4.318], [0.0, 2.221, -1.963], [-1.923, -1.11, -1.963], [-3.846, 2.221, -1.963], [-3.846, 0.0, -1.178], [0.0, 6.662, -1.178], [-1.923, 3.331, -1.178], [-3.846, 0.0, 1.178], [0.0, 6.662, 1.178], [-1.923, 3.331, 1.178], [-1.923, 1.11, 1.963], [-3.846, -2.221, 1.963], [0.0, 4.442, 1.963], [-1.923, 1.11, 4.318], [-3.846, -2.221, 4.318], [0.0, 4.442, 4.318], [0.0, 2.221, 5.104], [-1.923, -1.11, 5.104], [-3.846, 2.221, 5.104], [-1.922, -1.103, 7.456], [-3.864, 2.211, 7.459], [-5.737, -1.142, 7.48], [-1.904, 3.31, 8.149], [-3.826, 0.01, 8.287], [-0.008, 6.623, 8.312], [-1.845, 3.241, 10.454], [-3.809, 0.274, 10.651], [-0.229, 6.489, 10.69], [-2.24, 5.345, 11.353], [-1.841, 1.357, 11.751], [-5.72, 0.481, 11.914], [-4.016, 3.306, 11.857], [-5.43, -1.688, 13.08], [-3.634, 1.715, 13.591], [-1.628, 5.012, 13.649], [-1.618, 0.608, 14.489], [-3.625, 4.03, 14.58], [-5.439, 0.571, 14.656], [-5.527, 2.838, 16.088], [-1.681, 2.822, 16.067], [-3.507, -0.483, 16.151], [-3.553, 1.674, 19.278], [-1.627, 4.99, 19.28], [-5.464, -1.667, 19.234], [-5.474, 0.545, 20.724], [-3.553, 3.89, 20.733], [-1.62, 0.564, 20.712], [-1.635, 2.778, 22.205], [-5.482, 2.769, 22.2], [-3.534, -0.544, 22.204]]}}, {"contact_face": "(0001)", "contact_strains_percent": [-4.0, -4.0], "area_angstrom2": 38.4, "formula": "Pt15Si45Te12", "electron_barrier_eV": 0.91, "hole_barrier_eV": 0.21, "interface_energy_J_per_m2": -0.62, "rough_electron_barriers_at_the_semiconductors_upper_and_lower_faces_from_the_field_in_its_middle_eV": [0.66, 1.16], "k_mesh": [6, 6, 1], "largest_force_eV_per_angstrom": 0.088, "relaxation_settled": true, "thickest_mixed_layer_angstrom": 2.1, "contact_atoms": 27, "contact_atoms_over_3.6_angstrom_from_the_semiconductors": 10, "structure_from_the_learned_potential": {"lattice_angstrom": [[0.0, 6.662, 0.0], [-5.77, -3.331, 0.0], [0.004, -0.135, 39.185]], "species": ["Te", "Te", "Te", "Pt", "Pt", "Pt", "Si", "Si", "Si", "Si", "Pt", "Pt", "Pt", "Si", "Si", "Si", "Si", "Si", "Si", "Si", "Si", "Si", "Si", "Si", "Si", "Si", "Si", "Si", "Si", "Si", "Si", "Si", "Si", "Si", "Si", "Si", "Si", "Si", "Si", "Si", "Si", "Si", "Si", "Si", "Si", "Si", "Si", "Si", "Si", "Si", "Si", "Pt", "Pt", "Pt", "Si", "Si", "Si", "Pt", "Pt", "Pt", "Te", "Te", "Te", "Te", "Te", "Te", "Pt", "Pt", "Pt", "Te", "Te", "Te"], "cartesian_positions_angstrom": [[-3.892, 2.45, -15.393], [-2.288, -1.116, -14.672], [-5.715, -1.16, -14.558], [-4.107, 0.694, -13.437], [-2.246, 3.125, -13.411], [-1.104, 0.448, -12.828], [-0.431, 4.72, -12.657], [-3.508, 2.45, -11.404], [-0.077, 1.755, -11.024], [-2.324, -0.736, -10.961], [-1.578, 3.635, -10.73], [-4.35, 0.237, -10.685], [-5.727, 2.842, -10.523], [-1.9, 3.352, -8.366], [-3.884, 0.024, -8.338], [-5.731, 3.286, -8.229], [-1.917, 1.119, -7.501], [-3.822, 4.456, -7.48], [-0.01, 4.416, -7.425], [-1.923, 1.11, -5.104], [-3.846, -2.221, -5.104], [0.0, 4.442, -5.104], [0.0, 2.221, -4.318], [-1.923, -1.11, -4.318], [-3.846, 2.221, -4.318], [0.0, 2.221, -1.963], [-1.923, -1.11, -1.963], [-3.846, 2.221, -1.963], [-3.846, 0.0, -1.178], [0.0, 6.662, -1.178], [-1.923, 3.331, -1.178], [-3.846, 0.0, 1.178], [0.0, 6.662, 1.178], [-1.923, 3.331, 1.178], [-1.923, 1.11, 1.963], [-3.846, -2.221, 1.963], [0.0, 4.442, 1.963], [-1.923, 1.11, 4.318], [-3.846, -2.221, 4.318], [0.0, 4.442, 4.318], [0.0, 2.221, 5.104], [-1.923, -1.11, 5.104], [-3.846, 2.221, 5.104], [-3.85, 2.197, 7.459], [-1.907, 5.563, 7.458], [-0.024, 2.232, 7.459], [-3.85, -0.039, 8.317], [-1.96, 3.351, 8.316], [-5.741, 3.35, 8.317], [-1.928, 1.104, 10.304], [-5.774, 1.1, 10.305], [-3.849, -0.307, 10.702], [-2.19, 3.474, 10.7], [-5.516, -3.19, 10.704], [-2.015, -1.167, 12.319], [-5.67, -1.172, 12.33], [-3.846, 2.325, 12.321], [-1.823, 3.269, 13.396], [-3.844, 0.112, 13.401], [-0.098, -0.064, 13.402], [-3.847, -2.225, 14.821], [-1.922, 1.107, 15.076], [-5.772, 1.106, 15.075], [-1.922, -1.11, 18.16], [-3.823, 2.222, 18.09], [-5.764, -1.116, 18.16], [-3.841, 0.03, 19.632], [-5.762, -3.34, 19.628], [-1.927, 3.32, 19.638], [-5.78, 1.107, 21.143], [-1.921, 1.113, 21.186], [-3.85, -2.198, 21.09]]}, "structure_relaxed_in_r2scan": {"lattice_angstrom": [[0.0, 6.662, 0.0], [-5.77, -3.331, 0.0], [-0.03, -0.116, 39.236]], "species": ["Te", "Te", "Te", "Pt", "Pt", "Pt", "Si", "Si", "Si", "Si", "Pt", "Pt", "Pt", "Si", "Si", "Si", "Si", "Si", "Si", "Si", "Si", "Si", "Si", "Si", "Si", "Si", "Si", "Si", "Si", "Si", "Si", "Si", "Si", "Si", "Si", "Si", "Si", "Si", "Si", "Si", "Si", "Si", "Si", "Si", "Si", "Si", "Si", "Si", "Si", "Si", "Si", "Pt", "Pt", "Pt", "Si", "Si", "Si", "Pt", "Pt", "Pt", "Te", "Te", "Te", "Te", "Te", "Te", "Pt", "Pt", "Pt", "Te", "Te", "Te"], "cartesian_positions_angstrom": [[-3.991, 2.533, -15.304], [-2.288, -1.149, -14.667], [-5.754, -1.162, -14.593], [-4.13, 0.635, -13.5], [-2.28, 3.143, -13.402], [-1.107, 0.421, -12.85], [-0.389, 4.701, -12.591], [-3.49, 2.471, -11.433], [-0.113, 1.746, -11.012], [-2.312, -0.699, -10.953], [-1.596, 3.638, -10.693], [-4.347, 0.262, -10.687], [-5.744, 2.857, -10.486], [-1.913, 3.348, -8.326], [-3.883, 0.016, -8.303], [-5.755, 3.313, -8.174], [-1.94, 1.125, -7.485], [-3.827, 4.46, -7.474], [-0.01, 4.421, -7.43], [-1.923, 1.11, -5.104], [-3.846, -2.221, -5.104], [0.0, 4.442, -5.104], [0.0, 2.221, -4.318], [-1.923, -1.11, -4.318], [-3.846, 2.221, -4.318], [0.0, 2.221, -1.963], [-1.923, -1.11, -1.963], [-3.846, 2.221, -1.963], [-3.846, 0.0, -1.178], [0.0, 6.662, -1.178], [-1.923, 3.331, -1.178], [-3.846, 0.0, 1.178], [0.0, 6.662, 1.178], [-1.923, 3.331, 1.178], [-1.923, 1.11, 1.963], [-3.846, -2.221, 1.963], [0.0, 4.442, 1.963], [-1.923, 1.11, 4.318], [-3.846, -2.221, 4.318], [0.0, 4.442, 4.318], [0.0, 2.221, 5.104], [-1.923, -1.11, 5.104], [-3.846, 2.221, 5.104], [-3.824, 2.176, 7.461], [-1.874, 5.553, 7.461], [-0.022, 2.232, 7.458], [-3.827, -0.076, 8.288], [-1.946, 3.343, 8.321], [-5.697, 3.349, 8.29], [-1.834, 1.036, 10.441], [-5.662, 1.058, 10.44], [-3.754, -0.301, 10.68], [-2.047, 3.398, 10.726], [-5.473, -3.272, 10.682], [-2.075, -1.172, 12.337], [-5.767, -1.115, 12.184], [-3.87, 2.387, 12.334], [-1.892, 3.315, 13.467], [-3.953, 0.159, 13.383], [-0.183, 0.014, 13.39], [-3.965, -2.147, 14.801], [-2.018, 1.123, 15.017], [-5.823, 1.185, 15.015], [-1.943, -1.09, 18.206], [-3.876, 2.273, 18.161], [-5.802, -1.096, 18.201], [-3.879, 0.046, 19.626], [-5.794, -3.31, 19.666], [-1.96, 3.356, 19.661], [-5.799, 1.12, 21.124], [-1.972, 1.139, 21.16], [-3.877, -2.166, 21.105]]}}], "notes_on_the_results": {"notes": ["at hole barriers under 0.25 eV the Fermi level is inside r²SCAN's own valence band, whose holes may hold the barrier up", "in all of its cells the two crystals have mixed, so the interface isn't abrupt: the barrier there is that of the mixed layer found, and not of the contact's own crystal and face, and the interface energy includes the heat of that reaction, as far as this thin cell and short search let it go", "the search could add or remove atoms at the chemical potentials given, as if from a reservoir, and the interface energy includes what that gained; had the two crystals been their only source, with pure elements left over, the same cells would give −0.10 J/m², or less if those elements reacted in turn"]}, "run_times": ["structure search with the learned potential PET-MAD, 3 runs (72 to 191 atoms): 426 to 1,053 s each on 16 vCPUs (AMD EPYC).", "r²SCAN relaxation in our DFT code, 2 runs (72 to 77 atoms): 50 to 73 s each on 16 vCPUs (AMD EPYC).", "r²SCAN single point in our DFT code (77 atoms): 242 s on 16 vCPUs (AMD EPYC).", "r²SCAN single point in our DFT code (72 atoms): 93 s on 16 vCPUs (AMD EPYC)."]}